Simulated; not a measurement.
{"formula": "Ge4SeS3", "space_group": "P-1", "property": "point defect", "of": {"defect": "Ga on Ge's site", "site": ["Ge", "2i", 0.3783, 0.2492, 0.8776]}, "method": {"name": "r²SCAN+rVV10 supercell at one k-point, searched from several starting structures in PBEsol, corrected for its size, and set against HSE06's band edges, with the energies of the states that are stable or nearly so from a larger supercell of 144 atoms", "program": "VASP 6.6.1, with our DFT code for the band edges and the permittivity, and pydefect 0.10.1 for the correction", "known_error": "Twenty donors' levels were 0.15 eV from measured ones on average, but the seven deeper than 0.1 eV were 0.4 off and the worst 1.4; formation energies were 0.5 eV off for Schottky and Frenkel pairs, nearly all in halides, and a like calculation of neutral oxygen vacancies was 0.8 eV off; those tests had no larger supercell."}, "notes": ["Only the nearest neighbours are listed, so longer bonds may be left out. An element's sites are numbered in the order in which the structure lists them.", "The remaining notes are on the crystal's structure and ground state.", "The gap in r²SCAN+rVV10 is typically 20 to 30% too narrow, by our tests."], "caution": "Some of these results are doubtful; see the notes after them.", "structure": {"cell": {"a": 5.772, "b": 5.772, "c": 11.264, "alpha": 101.97, "beta": 101.65, "gamma": 101.43}, "sites": [["Ge", "2i", 0.114, 0.2517, 0.117], ["Ge", "2i", 0.2436, 0.624, 0.6295], ["Ge", "2i", 0.2426, 0.8628, 0.3712], ["Ge", "2i", 0.3783, 0.2492, 0.8776], ["Se", "2i", 0.2989, 0.2984, 0.3498], ["S", "2i", 0.194, 0.2135, 0.6569], ["S", "2i", 0.2077, 0.6945, 0.1495], ["S", "2i", 0.2967, 0.8087, 0.8512]], "relaxed_in": "r²SCAN+rVV10", "starting_structure": "an ordered model of a disordered alloy, made by putting other elements into a structure from the Materials Project or the Crystallography Open Database and relaxing it with the learned potential PET-OMat"}, "values": {"host_band_gap_eV": 1.63, "stable_charges": null, "transition_levels": [{"charges": "0/-1", "above_valence_band_eV": 0.55, "below_conduction_band_eV": 1.08}], "formation_energy_with_fermi_level_at_valence_band_top_eV": {"0": 1.12, "-1": 1.67}, "formation_energy_with_fermi_level_in_mid_gap_eV": 0.86, "growth_for_these_energies": {"favours_the_defect": "most", "chemical_potentials_from_elements_at_0_K_eV": {"Ga": -1.14, "Ge": 0.0}, "in_equilibrium_with": ["the phases into which the crystal would decompose, in its place", "elemental Ge", "solid GeSe from Alexandria", "solid Ga₂S₃ from the Materials Project"]}, "unpaired_electrons": {"0": 1, "-1": 0}, "capture_of_a_carrier": {"charge_before": 0, "captures": "electron", "zero_phonon_line_eV": 1.08, "relaxation_energy_eV": null, "mean_phonon_energy_meV": null, "huang_rhys_factor": null, "classical_barrier_to_nonradiative_capture_eV": null, "emission_peak_if_radiative_eV": null, "emission_width_at_300_K_eV": null}}, "ground_state": {"method": "r²SCAN+rVV10", "program": "our DFT code", "energy_above_hull_meV_per_atom": 27, "magnetic_order": "none"}, "notes_on_the_results": {"notes": ["Charges from +1 to −1 were calculated, in a supercell of 64 atoms whose images lie 11.5 Å apart. There, at one mean-value k-point, away from Γ, VASP relaxed 29 defect structures with PBEsol, and then, with r²SCAN+rVV10, the best at each charge that the defect held. A relaxation stops, often at its first step in the second functional, once it is predicted to gain under 4 meV more in the first or 8 meV in the second, and that gain is counted. One that runs out of steps may have up to 50 meV left. The size correction (after Kumagai and Oba) uses a static permittivity of 17 to 21 by axis. Each of three sites of Ge had its own search through the charges. The numbers here are for the site Ge4, on which the defect costs least in r²SCAN+rVV10, to within 0.05 eV, at a charge of 0. Of the four sites that Ge has, only three were calculated.", "Aligned by the mean electrostatic potential, HSE06's valence-band top lies 0.18 eV below r²SCAN+rVV10's, and its conduction-band bottom 0.22 eV above r²SCAN+rVV10's, whose gap is 1.24 eV with the supercell's settings. Unless it is said below, a deep level stays put while those edges move, so its depth changes by that edge's shift.", "With r²SCAN+rVV10, VASP also relaxed the states that are stable or nearly so in a larger supercell, of 144 atoms whose images lie 15.3 Å apart, and corrected them likewise. That changed their energies by −0.12 eV at +1, −0.05 eV at 0, −0.05 eV at 0 with the hole trapped and +0.02 eV at −1. The results include those changes, while the structures, the relaxation that follows a capture and any other state's energy are the first cell's. Counting from the valence-band top, the first cell alone gave (0/−1) at 0.48 eV.", "It isn't known whether the defect can turn positive.", "At a charge of −1, it has 3 S at 2.57 to 2.61 Å and 1 Ge at 3.07 Å, where Ge had 3 S at 2.44 Å. At a charge of 0, with one unpaired electron and 34% of the atoms' spin on one Ga, it has 3 S at 2.42 to 2.46 Å, where Ge had 3 S at 2.44 Å.", "These energies put the crystal 27 meV per atom above its competing phases of other formulas, which is within the functional's error, so it is taken as level with them, which narrows the chemical potentials' range or fixes them.", "At a charge of 0 the defect can capture an electron from the conduction-band bottom, which frees 1.08 eV. The energy that the atoms then give to phonons is too sensitive to the small forces that were left on the initial structure, so it isn't given, and nor is what follows from it. Any error in HSE06's gap passes into these energies.", "The levels on the other sites are only for information, and are from r²SCAN+rVV10's energies in the first supercell, counted from HSE06's valence-band top. On Ge1 it costs 0.01 eV more in mid-gap, and has (0/−1) at 0.48 eV. On Ge3 it costs 0.11 eV more in mid-gap, and has (+1/0) at 0.37 eV; (0/−1) at 0.57 eV.", "This method gives each carrier all of its band edge's move from r²SCAN to HSE06, or none of it, though a carrier may really take a part. Carriers that several atoms near the defect share, or that spread widely only in the larger supercell, are given none, which may leave the calculated state too low at a charge of 0. Carriers in a wide orbital are given all of it, which raises the calculated state by 0.4 eV at a charge of +1, and may be too much. So the energy at a charge of +1 turns on that, and isn't settled. That leaves the list of stable charges unsettled.", "These numbers aren't settled, and are only for information. The charges that came out stable are 0 and −1. With the Fermi level at the valence-band top, the formation energy came out at 1.19 eV at a charge of +1."]}, "run_times": {"this_property": ["Our DFT code, r²SCAN single point, 2 runs (16 atoms): 17 s (32 k-points) and 72 s (120 k-points) on 4 vCPUs (Intel Xeon).", "Our DFT code, r²SCAN single point with band energies (16 atoms, 32 k-points, bands at 139 k-points): 3 s on one H100 GPU.", "Our DFT code, r²SCAN single point with band energies, 3 runs (16 atoms): from 23 s (32 k-points, bands at 15 k-points) to 30 s (64 k-points, bands at 4 k-points) on 4 vCPUs (Intel Xeon), summing to 81 s.", "Our DFT code, HSE06 single point with band energies (16 atoms, 60 k-points, bands at 6 k-points): 4.5 min on 32 vCPUs (AMD EPYC).", "Our DFT code, r²SCAN DFPT Γ-point phonons, permittivity and Born charges with their ground state (16 atoms, 84 k-points, further k-points of its own for the field's response): 2.9 min on 16 vCPUs (AMD EPYC).", "pydefect, finite-size charge corrections, 42 runs: 2 to 3 s each on 4 vCPUs, summing to 1.7 min.", "Its runs, timed or not, include those on the perfect crystal, and any on an element, but not those behind its hull of competing phases."]}}